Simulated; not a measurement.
{"formula": "CaMgSi", "space_group": "Pnma", "property": "point defect", "of": {"defect": "Al on Mg's site"}, "method": {"name": "HSE06 supercell at one k-point, with the atoms held where r²SCAN left them after a search in PBEsol, and corrected for its size", "program": "VASP 6.6.1, with our DFT code for the band gap and the permittivities, and pydefect 0.10.1 for the correction", "known_error": "Twenty donors' levels were 0.13 eV from measured ones on average, but the eight deeper than 0.1 eV were 0.3 off and the worst 1.2."}, "notes": ["Charges from +1 to −1 were calculated, in a supercell of 48 atoms whose images lie 11.1 Å apart. There, at one mean-value k-point, away from Γ, VASP relaxed eight defect structures with PBEsol, and then, with r²SCAN, the best at each charge that the defect held. A relaxation stops, often at its first step in the second functional, once it is predicted to gain under 4 meV more in the first or 8 meV in the second, and that gain is counted. One that runs out of steps may have up to 50 meV left. The size correction (after Kumagai and Oba) uses a static permittivity of 24 to 28 by axis, from our DFT code's perturbation theory with r²SCAN. That functional gives this crystal a direct gap of only 0.18 eV, so the permittivity is a rough one, from a coarse k-mesh that avoids the points of high symmetry.", "Only the nearest neighbours are listed, so longer bonds may be left out.", "A shallow level's depth isn't the hybrid's own, since the model takes its mass and permittivity from the study in r²SCAN."], "caution": "Some of these results are doubtful; see the notes after them.", "values": {"host_band_gap_eV": 0.29, "stable_charges": [1, 0], "transition_levels": [{"charges": "+1/0", "above_valence_band_eV": 0.28, "below_conduction_band_eV": 0.01, "kind": "shallow donor"}]}, "structure": {"cell": {"a": 7.473, "b": 4.426, "c": 8.272}, "sites": [["Ca", "4c", 0.0189, 0.25, 0.1811], ["Mg", "4c", 0.1435, 0.25, 0.5639], ["Si", "4c", 0.271, 0.25, 0.8861]], "relaxed_in": "r²SCAN", "starting_structure": "a measured one from the Crystallography Open Database"}, "ground_state": {"method": "r²SCAN", "program": "our DFT code", "energy_above_hull_meV_per_atom": 0, "magnetic_order": "none"}, "notes_on_the_results": {"notes": ["VASP then ran HSE06 on two of the defect's structures and on the perfect cell, with the atoms held. Those are the states that were stable in r²SCAN or might become so, and the hybrid hasn't tested any other charge. The valence-band top is the perfect cell's highest level, moved by r²SCAN's step from its k-point to the true top, and the gap of 0.3 eV is HSE06's by our DFT code.", "As the Fermi level rises through the gap, the defect's charge goes from +1 to 0. (+1/0) is shallow: no deeper state of its electron was found, and a hydrogen-like model with a calculated band mass of 0.61 free-electron masses binds it by roughly 0.012 eV. No negative state was found to be stable in the gap.", "Counting from the valence-band top, the study from r²SCAN's energies, in the same gap, has (+1/0) shallow, about 0.012 eV from the conduction-band bottom by a hydrogen-like model.", "At a charge of +1, it has 4 Si at 2.61 to 2.74 Å, 2 Mg at 3.26 Å and 3 Ca at 3.29 Å, where Mg had 4 Si at 2.73 to 2.83 Å, 2 Mg at 3.26 Å and 3 Ca at 3.29 Å.", "In HSE06 some of the charge is in a band at a charge of 0, so that state is left out.", "At a charge of −1 the extra electrons spread widely from each of the search's usual starting structures that settled in PBEsol, whose conduction band lies too low. So four distorted starting structures were relaxed again at a k-point where that band lies 0.28 eV higher. None gave a settled structure with those electrons localised in the gap. A DX centre isn't ruled out.", "These further numbers aren't settled. A state at a charge of 0 isn't counted, since some of the charge is in a band. If it is counted, then by HSE06's own states, at +1 and 0, (+1/0) lies 0.02 eV inside the conduction band. The energy of so spread an electron depends on the cell. At its one k-point, the perfect crystal's lowest empty level lies 0.30 eV above the conduction-band bottom, and the electron gains up to 0.12 eV by exchange with itself.", "The remaining notes are on the crystal's structure and ground state.", "Learned potentials relaxed some other structures of this formula and put them higher, and DFT didn't calculate them, so one may still be lower.", "In r²SCAN, a gap as narrow as this crystal's is often half the real one, or less."]}, "run_times": {"this_property": ["Our DFT code, r²SCAN single point (12 atoms, 45 k-points): 5 s on 4 vCPUs (AMD EPYC).", "Our DFT code, HSE06 single point with band energies, 3 runs (12 atoms, 54 k-points): from 68 s (bands at 2 k-points) to 87 s (bands at 4 k-points) on 16 vCPUs (AMD EPYC), summing to 3.8 min.", "Our DFT code, r²SCAN single point with band energies (12 atoms, 72 k-points, bands at 4 k-points): 8 s on 4 vCPUs (AMD EPYC).", "Our DFT code, r²SCAN DFPT permittivity and Born charges with their ground state (12 atoms, 45 k-points): 84 s on 16 vCPUs (AMD EPYC).", "Our DFT code, r²SCAN DFPT Γ-point phonons with their ground state (12 atoms, 45 k-points): 5.2 min on 16 vCPUs (AMD EPYC).", "pydefect, finite-size charge corrections, 8 runs: 2 to 3 s each on 4 vCPUs (AMD EPYC), summing to 18 s.", "Its runs, timed or not, include those on the perfect crystal, and the semilocal search for the defect's structures."]}}